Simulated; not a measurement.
{"formula": "C2H3AgN4", "space_group": "C2/c", "property": "spin–orbit splittings at the band edges", "method": {"name": "r²SCAN with spin–orbit coupling", "program": "dft", "known_error": "In our tests on 11 semiconductors with no atom heavier than tellurium, r²SCAN's split-off energies were typically 5% under the measured ones (in Carrier and Wei, arXiv:cond-mat/0403409), while its gaps are usually too narrow, and its spin splittings have had only one test against measurement (Sakano et al., arXiv:1205.3005)."}, "notes": ["The bands, and so the gap, were made self-consistent with spin–orbit coupling, with no atom moved.", "The crystal has an inversion, which with time reversal keeps every level twofold, so no band's spins are split.", "Coordinates of k are in the reciprocal axes of the conventional cell.", "The remaining notes are on the crystal's structure and ground state.", "Another structure of this formula may hold other molecules, as an isomer does, and then isn't a form of the same compound.", "The gap in r²SCAN+rVV10 is typically 20 to 30% too narrow, by our tests."], "caution": "The crystal's structure or ground state is in some doubt; see the notes after the results.", "values": {"r²SCAN_gap_without_the_coupling_eV": 3.57, "r²SCAN_gap_with_the_coupling_eV": 3.53, "valence_top_at": "near k = (0.75, 0, 0.25)", "conduction_bottom_at": "zone-boundary point k = (0, 1, 0)", "valence_spin_splitting_meV": 0, "valence_spin_splitting_coefficient_α_eV_Å": 0, "conduction_spin_splitting_meV": 0, "conduction_spin_splitting_coefficient_α_eV_Å": 0}, "structure": {"cell": {"a": 9.463, "b": 11.384, "c": 7.483, "beta": 96.68}, "sites": [["Ag", "8f", 0.1222, 0.1191, 0.1268], ["C", "8f", 0.0681, 0.3727, 0.5467], ["C", "8f", 0.1227, 0.2594, 0.6218], ["N", "8f", 0.0737, 0.1545, 0.565], ["N", "8f", 0.1475, 0.0759, 0.6723], ["N", "8f", 0.2249, 0.246, 0.7596], ["N", "8f", 0.2376, 0.1299, 0.7894], ["H", "8f", 0.0404, 0.3871, 0.9216], ["H", "8f", 0.0633, 0.3726, 0.4004], ["H", "8f", 0.1356, 0.4451, 0.6007]], "relaxed_in": "r²SCAN+rVV10", "starting_structure": "a measured one from the Crystallography Open Database"}, "ground_state": {"method": "r²SCAN+rVV10", "program": "dft", "energy_above_hull_meV_per_atom": 287, "magnetic_order": "none"}, "notes_on_the_results": {"notes": ["Without the coupling, neither edge is a threefold level that lies clear of the other bands, so no split-off energy is given.", "The remaining notes are on the crystal's structure and ground state.", "The crystal's strongest bonds, judged by their lengths, formed layers before its relaxation, and now form a three-dimensional network.", "Another structure of this formula, in space group C2/c too but with its atoms arranged differently, lies 73 meV per atom below the crystal."]}, "run_times": {"this_property": ["r²SCAN single point (40 atoms, 3×3×3 k-mesh): 19 s on 4 vCPUs (AMD EPYC).", "r²SCAN single point (40 atoms, 96 k-points): 11 s on 16 vCPUs (AMD EPYC).", "r²SCAN single point with band energies, 2 runs (40 atoms, 3×3×3 k-mesh): 12 s (bands at 74 k-points) and 13 s (bands at 31 k-points) on 16 vCPUs (AMD EPYC).", "r²SCAN+SOC single point with band energies (40 atoms, 3×3×3 k-mesh, with a search for the band edges over many further k-points): 19 s on 16 vCPUs (AMD EPYC).", "Together these used 16 vCPU-minutes."]}}